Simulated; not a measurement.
{"formula": "CuC2N3", "space_group": "Cmcm", "property": "point defect", "of": {"defect": "Li on Cu's site"}, "method": {"name": "r²SCAN+rVV10 supercell at one k-point, searched from several starting structures in PBEsol, corrected for its size, and set against HSE06's band edges", "program": "VASP 6.6.1, with our DFT code for the band edges and the permittivity, and pydefect 0.10.1 for the correction", "known_error": "This sort of defect wasn't checked systematically, but donors' levels deeper than 0.1 eV were 0.4 eV from measured ones on average, and anion vacancies' 0.6 eV, and localised holes were up to 0.8 eV too deep; formation energies were 0.5 eV off for Schottky and Frenkel pairs, nearly all in halides, and a like calculation of neutral oxygen vacancies was 0.8 eV off."}, "notes": ["Charges from +2 to −2 were calculated, in a supercell of 108 atoms whose images lie 10.1 Å apart. There, at one mean-value k-point, away from Γ, VASP relaxed 15 defect structures with PBEsol, and then, with r²SCAN+rVV10, the best at each charge that the defect held. A relaxation stops, often at its first step in the second functional, once it is predicted to gain under 4 meV more in the first or 8 meV in the second, and that gain is counted. One that runs out of steps may have up to 50 meV left. The size correction (after Kumagai and Oba) uses a static permittivity of 4.1 to 8.4 by axis.", "An electron that might trap itself beside it wasn't sought. Only the nearest neighbours are listed, so longer bonds may be left out. HSE06 often makes so wide a gap too narrow, by a few tenths of an eV or, in the widest, by over 2 eV, so levels may lie further from one edge or both than is given, and one just inside the true gap may be missed. The edges' error also passes into the formation energies of charged states, and of those with a shallow or localised carrier.", "The remaining notes are on the crystal's structure and ground state.", "The gap in r²SCAN+rVV10 is typically 20 to 30% too narrow, by our tests."], "caution": "Some of these results are doubtful; see the notes after them.", "values": {"host_band_gap_eV": 3.4, "stable_charges": [1, 0], "transition_levels": [{"charges": "+1/0", "above_valence_band_eV": 0.37, "below_conduction_band_eV": 3.03, "kind": "hole localised at the defect"}], "formation_energy_with_fermi_level_at_valence_band_top_eV": {"+1": -0.59, "0": -0.23}, "formation_energy_with_fermi_level_in_mid_gap_eV": -0.23, "growth_for_these_energies": {"chemical_potentials_from_elements_at_0_K_eV": {"Li": -1.95, "Cu": 0.0}, "in_equilibrium_with": ["the phases into which the crystal would decompose, in its place", "elemental C", "elemental Cu", "solid Li₂CN₂ from the Materials Project"]}, "unpaired_electrons": {"+1": 1, "0": 0}, "capture_of_a_carrier": {"charge_before": 1, "captures": "electron", "zero_phonon_line_eV": 3.03, "relaxation_energy_eV": 0.45, "mean_phonon_energy_meV": 81, "huang_rhys_factor": null, "classical_barrier_to_nonradiative_capture_eV": 3.75, "emission_peak_if_radiative_eV": 2.59, "emission_width_at_300_K_eV": 0.47}}, "structure": {"cell": {"a": 3.37, "b": 5.791, "c": 15.611}, "sites": [["Cu", "4a", 0, 0, 0], ["C", "8f", 0, 0.1842, 0.1767], ["N", "4c", 0, 0.2846, 0.25], ["N", "8f", 0, 0.1197, 0.1059]], "relaxed_in": "r²SCAN+rVV10", "starting_structure": "a calculated one from the Materials Cloud three-dimensional crystals database, as copied in the data set Massive Atomic Diversity"}, "ground_state": {"method": "r²SCAN+rVV10", "program": "our DFT code", "energy_above_hull_meV_per_atom": 346, "magnetic_order": "none"}, "notes_on_the_results": {"notes": ["Its formation energy is below zero at every Fermi level, so either the crystal takes up this defect in bulk, or a competing phase that would limit it isn't listed.", "Aligned by the mean electrostatic potential, HSE06's valence-band top lies 0.74 eV below r²SCAN+rVV10's, and its conduction-band bottom 0.36 eV above r²SCAN+rVV10's, whose gap is 2.30 eV with the supercell's settings. Unless it is said below, a deep level stays put while those edges move, so its depth changes by that edge's shift.", "At the level (+1/0) the hole is localised on a single Cu (one with 2 N neighbours). Its energy is taken from the orbital that it empties, in the distorted cell with that orbital filled, since r²SCAN would spread it out, and moves with the valence-band top from r²SCAN to HSE06.", "At a charge of 0, it has 3 N at 1.93 to 2.35 Å, where Cu had 2 N at 1.79 Å, and lies 0.9 Å off the site. At a charge of +1 the defect has the localised hole. 74% of its orbital is on one Cu. The Cu's 2 bonds to N, of 1.80 Å, lengthen by 0.06 Å. The angle between those two bonds closes from 175° to 159°.", "By these energies the crystal can't form from N₂ at 1000 K and 1 bar (−1.03 eV for N), so, of the growths that its competing phases allow, the one that needs the least of that gas is taken, whether or not it is the best. These energies put the crystal 322 meV per atom above its competing phases of other formulas, so it is taken as level with them, which narrows the chemical potentials' range or fixes them.", "At a charge of +1 the defect can capture an electron from the conduction-band bottom, which frees 3.03 eV. The atoms then move, by 6.2 amu^½ Å in mass-weighted distance, and give 0.45 eV to phonons, so the emission peaks at 2.59 eV. Of that relaxation, 0.09 eV is the correction for the cell's size, mostly for the ions' polarisation beyond it. The motion and its forces are only those within the cell. By the forces that set off that motion, the phonons' mean energy is 81 meV, and so the Huang–Rhys factor is 5.5. That makes the band 0.45 eV wide at half its height in the cold, and 0.47 eV at 300 K. The two states' parabolas cross 3.7 eV up, which is the classical barrier to capture without light. Any error in HSE06's gap passes into these energies. Stiff modes rule the phonons' mean energy, and far softer ones the atoms' motion, so that Huang–Rhys factor can't be trusted. In our tests in GaN, this method's emission peaks were 0.15 to 0.9 eV too low.", "These numbers aren't settled, and are only for information. With the Fermi level at the valence-band top, the formation energy came out at 3.92 eV at a charge of −1.", "With the Fermi level at the valence-band top, the formation energy is 1.17 eV at a charge of +2 and 7.61 eV at −2. By these runs those charges are never stable, and in a larger cell the defect may not keep them.", "With the Fermi level less than 0.59 eV above the valence-band top its energy is below zero, so it would form until it had pushed the Fermi level back. No growth is in equilibrium with so unstable a crystal. Its own atoms' chemical potentials are on average 0.32 eV higher than those that are used, and one element's may be many times that, which would shift the formation energies, but not the levels."]}, "run_times": {"this_property": ["Our DFT code, r²SCAN single point, 2 runs (12 atoms): 7 s (288 k-points) and 9 s (60 k-points) on 4 vCPUs.", "Our DFT code, r²SCAN single point with band energies, 3 runs (12 atoms): from 5 s (60 k-points, bands at 12 k-points) to 13 s (60 k-points, bands at 106 k-points) on 4 vCPUs (Intel Xeon 6975P-C), summing to 28 s.", "Our DFT code, HSE06 single point with band energies (12 atoms, 60 k-points, bands at 2 k-points): 10 min on 16 vCPUs (AMD EPYC).", "Our DFT code, r²SCAN DFPT Γ-point phonons, permittivity and Born charges with their ground state (12 atoms, 128 k-points, further k-points of its own for the field's response): 2.3 min on 4 vCPUs (Intel Xeon Platinum 8488C).", "pydefect, finite-size charge corrections, 24 runs: 2 to 7 s each on 4 vCPUs, summing to 84 s.", "Its runs, timed or not, include those on the perfect crystal, and any on an element, but not those behind its hull of competing phases."]}}